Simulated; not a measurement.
{"formula": "Na2Ti3O7", "space_group": "P2_1/m", "property": "relaxed structure and ground state", "method": {"name": "HSEsol", "program": "dft", "in_general": "The crystal is relaxed with density functional theory in a plane-wave PAW code, using HSEsol, a hybrid of PBEsol with a quarter of exact exchange at short range, with spin. DFT starts from a learned potential's guess (PET-MAD or PET-OMat) where that lies near the starting structure, and from the starting structure too where the guess goes far. A few collinear magnetic orders are tried wherever a moment survives, and the relaxation keeps the starting symmetry unless such an order lowers it. All this is at 0 K, for perfectly ordered crystals, without zero-point energy, spin–orbit coupling, a Hubbard U or long-range dispersion forces. Here r²SCAN relaxes each crystal first and searches its magnetic orders. HSEsol then relaxes it again on a coarser k-mesh, and its energy is corrected to the usual mesh by the change that r²SCAN shows between the two. In HSE06, where we tested it, that leaves an error of about 2 meV per atom in an insulator, and up to 20 in a metal. Where both functionals give a crystal no moments and a gap of over 0.15 eV, and r²SCAN shows that the coarser mesh displaces its structure, that is corrected in the same way.", "caveats": ["HSEsol keeps HSE06's screening length, which HSE06's authors chose partly by its agreement with 13 solids' measured band gaps, and this crystal may have been among them."]}, "structure": {"cell": {"a": 8.501, "b": 3.755, "c": 9.045, "beta": 101.67}, "sites": [["Na", "2e", -0.0019, 0.25, 0.1584], ["Na", "2e", 0.1796, 0.25, 0.5856], ["Ti", "2e", 0.5309, 0.25, 0.2802], ["Ti", "2e", 0.6459, 0.25, 0.9845], ["Ti", "2e", 0.7484, 0.25, 0.6765], ["O", "2e", 0.305, 0.25, 0.3173], ["O", "2e", 0.4159, 0.25, 0.044], ["O", "2e", 0.5158, 0.25, 0.7539], ["O", "2e", 0.6492, 0.25, 0.4623], ["O", "2e", 0.7173, 0.25, 0.187], ["O", "2e", 0.8234, 0.25, 0.9081], ["O", "2e", 0.9424, 0.25, 0.6532]], "relaxed_in": "HSEsol", "starting_structure": "a measured one from the Crystallography Open Database", "before_relaxation": {"space_group": "P2_1/m", "cell": {"a": 8.571, "b": 3.804, "c": 9.135, "beta": 101.57}, "sites": [["Na", "2e", 0.008, 0.25, 0.154], ["Na", "2e", 0.182, 0.25, 0.595], ["Ti", "2e", 0.5278, 0.25, 0.2806], ["Ti", "2e", 0.642, 0.25, 0.9811], ["Ti", "2e", 0.7467, 0.25, 0.673], ["O", "2e", 0.291, 0.25, 0.313], ["O", "2e", 0.405, 0.25, 0.031], ["O", "2e", 0.497, 0.25, 0.745], ["O", "2e", 0.64, 0.25, 0.473], ["O", "2e", 0.721, 0.25, 0.195], ["O", "2e", 0.814, 0.25, 0.885], ["O", "2e", 0.938, 0.25, 0.645]]}}, "values": {"volume_Å3_per_atom": 11.78, "density_g_per_cm3": 3.54, "formation_energy_eV_per_atom": -2.965, "band_gap_eV": 4.91, "least_direct_gap_eV": 4.93, "magnetic_order": "none"}, "measured": ["Measured at an unlisted temperature: a = 8.571 Å, b = 3.804 Å, c = 9.135 Å and β = 101.57° (Andersson and Wadsley, Acta Crystallographica 14, 1245, 1961; COD 2310331). The relaxed volume is 3.1% smaller. In the measured cell, the relaxed fractional coordinates put every atom within 0.21 Å of its measured place."], "notes_on_the_results": {"notes": ["Relaxed Na₂Ti₃O₇: space group P2_1/m, 24 atoms in the primitive cell, 11.78 Å³ per atom, 3.54 g/cm³", "Neighbours: Na1 has 7 O at 2.44 to 2.71 Å. Na2 has 9 O (3 at 2.22 to 2.47 and 6 at 2.79 to 2.95 Å). Ti1 and Ti2 have 6 O at 1.75 to 2.16 Å [TiO₆ octahedron, uneven bonds, angles 78 to 105°]. Ti3 has 6 O (1 at 1.70 and 5 at 1.94 to 2.23 Å) [TiO₆ octahedron, uneven bonds, angles 76 to 104°]. O1 has 3 Ti (2 at 1.94 and 1 at 2.01 Å) and 2 Na at 2.71 and 2.84 Å. O2 and O3 have 4 Ti at 1.93 to 2.23 Å. O4 has 2 Ti at 1.75 and 1.95 Å (171° apart) and 2 Na at 2.47 Å. O5 has 2 Ti at 1.81 and 1.94 Å (108° apart) and 3 Na (1 at 2.45 and 2 at 2.79 Å). O6 has 2 Ti at 1.78 and 2.06 Å (106° apart) and 3 Na (1 at 2.44 and 2 at 2.56 Å). O7 has 1 Ti at 1.70 Å and 5 Na (1 at 2.22, 2 at 2.52 and 2 at 2.89 Å). The shortest Na–Ti distance is 3.02 Å, Ti–Ti 3.03 Å and Na–Na 3.43 Å.", "DFT ends in this structure both from the starting structure and from a learned potential's guess.", "Formation energy: −2.965 eV per atom, from bcc Na (space group Im-3m), ω-Ti (space group P6/mmm, ferrimagnetic in the lowest state that our search found in HSEsol, unlike the real metal; HSEsol puts this form 27 meV per atom lower than hcp Ti) and O₂ molecules.", "Magnetism: no moments.", "r²SCAN had relaxed the crystal to 12.06 Å³ per atom.", "Band gap (HSEsol): 4.91 eV, indirect, from Γ to the zone-boundary point k = (0, 0, 0.5). The least direct gap is 4.93 eV, at Γ. On this structure r²SCAN's gap is 3.69 eV, and direct. Here k is in the reciprocal axes of the conventional cell."]}, "run_times": {"this_calculation": ["The learned potential PET-MAD, first guess at the structure, which DFT may not use (24 atoms): 17 s on 4 vCPUs (Intel Xeon).", "r²SCAN single point, 4 runs (24 atoms): from 4 s (12 k-points) to 60 s (36 k-points, spin-polarised) on 4 vCPUs, summing to 2.2 min.", "r²SCAN single point (24 atoms, 150 k-points): 11 s on 16 vCPUs (AMD EPYC).", "r²SCAN relaxation, 2 runs (24 atoms): 36 s (36 k-points, 7 steps) and 47 s (30 k-points, 9 steps) on 16 vCPUs.", "HSEsol relaxation (24 atoms, 12 k-points, 7 steps): 2.7 min on 16 vCPUs (AMD EPYC).", "r²SCAN single point with band energies, 2 runs (24 atoms, 36 k-points): 6 s (bands at 37 k-points) and 10 s (bands at 93 k-points) on 16 vCPUs (AMD EPYC).", "HSEsol single point with band energies (24 atoms, 30 k-points, bands at 1 k-point): 64 s on 16 vCPUs (AMD EPYC).", "Together these used 1.7 vCPU-hours."]}}